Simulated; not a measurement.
{"formula": "RbTbSe2", "space_group": "R-3m", "property": "the gap in a hybrid made for molecules, with unscreened exchange at long range", "method": {"name": "a long-range corrected hybrid, starting from the crystal as relaxed in r²SCAN+rVV10", "program": "dft", "settings": {"hybrid": "CAM-B3LYP"}, "run_in": "CAM-B3LYP", "as_run": ["The DFT code calculated the crystal as relaxed in r²SCAN+rVV10, with no atom moved, in CAM-B3LYP, which has 19% exact exchange at short range and 65% at long range, with parameters fitted to molecules."], "in_general": "CAM-B3LYP (Yanai et al., 2004) and LC-ωPBE (Vydrov and Scuseria, 2006) lack a crystal's screening. Spin–orbit coupling and zero-point motion are left out. Allowing for those, in our tests CAM-B3LYP's gaps were 1 to 3 eV too wide in semiconductors and main-group oxides, and LC-ωPBE's 4 to 5, reaching 5 and 7 with partly filled d shells. CAM-B3LYP was within about 1 eV in alkali halides and alkaline-earth fluorides. The DFT code gives the levels and the moments. Our own scripts find the band edges, taking levels between the k-mesh's points from a like hybrid of shorter range.", "caveats": ["The 4f electrons of Tb are held in the core, so these bands lack their levels, some of which may really lie inside a gap.", "Our PAW files hold the 4f electrons of Tb in the core, as those of a trivalent ion, so its 4f moments and levels are left out unless a method treats that shell by name."]}, "notes": ["The DFT code calculated the crystal as relaxed in r²SCAN+rVV10, with no atom moved, in CAM-B3LYP, which has 19% exact exchange at short range and 65% at long range, with parameters fitted to molecules.", "The 4f electrons of Tb are held in the core, so these bands lack their levels, some of which may really lie inside a gap."], "values": {"band_gap_by_CAM-B3LYP_in_eV": 5.37}, "structure": {"cell": {"a": 4.207, "c": 23.691}, "sites": [["Rb", "3a", 0, 0, 0], ["Tb", "3b", 0, 0, 0.5], ["Se", "6c", 0, 0, 0.2327]], "relaxed_in": "r²SCAN+rVV10", "starting_structure": "a measured one from the Crystallography Open Database"}, "notes_on_the_results": {"notes": ["Band gap (CAM-B3LYP): 5.37 eV, indirect, from Γ to the zone-boundary point k = (0, 0.5, 1). The least direct gap is 6.29 eV, at the zone-boundary point k = (0, 0.5, 1). r²SCAN+rVV10's own gap is 2.21 eV, and its least direct gap is 2.95 eV. Here k is in the reciprocal axes of the conventional cell."]}, "run_times": {"this_calculation": ["CAM-B3LYP single point (4 atoms, 100 k-points): 19 s on 16 vCPUs (Intel Xeon).", "The DFT code, double-range-separated hybrid single point with band energies (4 atoms, 100 k-points, bands at 2 k-points): 72 s on 16 vCPUs (Intel Xeon).", "Together these used 24 vCPU-minutes."]}}